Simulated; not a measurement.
{"formula": "YScNiIr", "space_group": "F-43m", "property": "Mössbauer parameters", "of": {"nucleus": "193Ir"}, "method": {"name": "r²SCAN", "program": "dft", "known_error": "In our tests its isomer shifts missed 7 measured ones by 0.12 mm/s on average, of a range of 2.5, but none was in an alloy."}, "notes": ["The parameters are for atoms at rest. They are calculated with harder PAW data than usual. Velocities are for the γ ray of 73 keV.", "The isomer shift is against Ir metal, from the density at the nucleus by a straight line that is fitted to the measured shifts of 7 sites. So few sites make the known error itself unsure, and five of them are complex ions, which we calculated in salts of our own choice.", "The values leave out spin–orbit coupling."], "structure": {"cell": {"a": 6.591}, "sites": [["Y", "4a", 0, 0, 0], ["Sc", "4b", 0.5, 0.5, 0.5], ["Ni", "4c", 0.25, 0.25, 0.25], ["Ir", "4d", 0.75, 0.75, 0.75]], "relaxed_in": "r²SCAN", "starting_structure": "a calculated one from the Alexandria database"}, "values": {"sites": {"Ir": {"isomer_shift_mm_per_s": 2.2, "quadrupole_splitting_mm_per_s": 0}}}, "ground_state": {"method": "r²SCAN", "program": "dft", "energy_above_hull_meV_per_atom": 72, "magnetic_order": "none"}, "notes_on_the_results": {"notes": ["By Löwdin's projections, Ir's d orbitals hold 8.16 electrons. These counts move charge from anions to cations, so they compare only between sites with like neighbours, and to about 0.03 electron."]}, "run_times": {"this_property": ["r²SCAN single point with electric field gradients, 2 runs (4 atoms, 800 eV cutoff): 48 s (18×18×18 k-mesh) and 1.9 min (24×24×24 k-mesh) on 4 vCPUs (AMD EPYC).", "r²SCAN single point (4 atoms, 14×14×14 k-mesh): 13 s on 4 vCPUs (AMD EPYC).", "Together these used 11 vCPU-minutes."]}}